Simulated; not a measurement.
{"formula": "AgGaGe2O6", "space_group": "C2/c", "property": "electric field gradients and quadrupole couplings", "method": {"name": "r²SCAN", "program": "dft", "known_error": "In our tests on 74 crystals, 83 quadrupole couplings of various elements lay typically 10% from the measured ones, and within 25% four times in five, though small ones can be far off."}, "notes": ["The gradients are for atoms at rest. Vzz is the tensor's principal value of largest size. A coupling is the size of eQVzz/h, for the isotope's tabulated quadrupole moment Q (Stone, IAEA, INDC(NDS)-0833, 2021). A site's number counts its element's sites in the structure's order.", "The remaining notes are on the crystal's structure and ground state.", "r²SCAN puts Cu's and Ag's filled d levels too high, so such a compound's gap is typically 0.8 to 1.5 eV too narrow, and can close."], "caution": "Some of these results are doubtful; see the notes after them.", "structure": {"cell": {"a": 10.01, "b": 10.891, "c": 5.489, "beta": 111.08}, "sites": [["Ag", "4e", 0, 0.0958, 0.25], ["Ga", "4e", 0, 0.7822, 0.25], ["Ge", "8f", 0.1889, 0.4179, 0.19], ["O", "8f", 0.0979, 0.2841, 0.065], ["O", "8f", 0.1254, 0.106, 0.6899], ["O", "8f", 0.1461, 0.461, 0.4626]], "relaxed_in": "r²SCAN", "starting_structure": "a calculated one from the Alexandria database"}, "values": {"sites": {"Ag": {"Vzz_1e21_V_per_m2": 11.3, "asymmetry": 0.83}, "Ga": {"Vzz_1e21_V_per_m2": -6.46, "asymmetry": 0.2, "Vzz_axis": "at 25° to its shortest bond (to O)", "isotope": "69Ga", "quadrupole_coupling_size_MHz": 26.7, "highest_NQR_line_MHz": 13.4}, "Ge": {"Vzz_1e21_V_per_m2": -3.79, "asymmetry": 0.25, "isotope": "73Ge", "quadrupole_coupling_size_MHz": 18.0, "highest_NQR_line_MHz": 2.98}, "O1": {"Vzz_1e21_V_per_m2": 11.8, "asymmetry": 0.64, "isotope": "17O", "quadrupole_coupling_size_MHz": 7.3, "highest_NQR_line_MHz": 2.05}, "O2": {"Vzz_1e21_V_per_m2": 9.73, "asymmetry": 0.42, "isotope": "17O", "quadrupole_coupling_size_MHz": 6.03, "highest_NQR_line_MHz": 1.75}, "O3": {"Vzz_1e21_V_per_m2": 13.0, "asymmetry": 0.42, "isotope": "17O", "quadrupole_coupling_size_MHz": 8.06, "highest_NQR_line_MHz": 2.34}}}, "ground_state": {"method": "r²SCAN", "program": "dft", "energy_above_hull_meV_per_atom": 89, "magnetic_order": "none"}, "notes_on_the_results": {"notes": ["By Löwdin's projections, Ga's p orbital along the axis of Vzz holds 0.44 electrons, and the two across it 0.41 each on average. These counts move charge from anions to cations, so they compare only between sites with like neighbours, and to about 0.03 electron. In our tests an imbalance of under 0.2 electron followed the gradient poorly.", "Where the asymmetry is near 1, Vzz's sign and axis say little."]}, "run_times": {"this_property": ["r²SCAN single point with electric field gradients (20 atoms, 168 k-points): 9 s on 16 vCPUs (AMD EPYC).", "r²SCAN single point (20 atoms, 168 k-points): 20 s on 16 vCPUs (AMD EPYC).", "Together these used 7.7 vCPU-minutes."]}}